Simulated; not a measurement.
{"formula": "Ca(OH)I", "space_group": "C2/m", "property": "orbital make-up of the electronic states", "method": {"name": "r²SCAN+rVV10, with Löwdin's projections of the states", "program": "our DFT code", "known_error": "In our tests on 61 crystals, our DFT code and VASP agreed within 0.05 eV on a centre and 1 point on a share nine times in ten, but another choice of orbitals often changes a share by 10 to 60% of itself, and typically moves a centre by 0.1 eV, or by 0.3 for an early metal's d and 0.7 for a metal's p."}, "notes": ["Our DFT code projects the states on free atoms' orbitals, made orthogonal by Löwdin's method, and our own script averages over energy, so counts and shares are approximate.", "A shell's centre is the mean energy of the middle 80% of its filled states, over all its element's atoms, and its marks are the means around their 10% and 90% points. Its count includes its share of the bonds, so a formally empty shell has one too.", "What a shell has below the lowest energy that is counted, as in the 2s bands of N, O and F, is left out, so its count can be short.", "Energies are from the valence-band top, and states are counted down to −12 eV. A shell may have gaps between its marks, so its centre is a mean and needn't be a level. Weight in a distant band can pull a mark far out, and the centre too.", "The shares of the highest filled and the lowest empty state are means over any states that are degenerate with them. Those within 0.3 eV can differ, since a flatter band nearby can outweigh that state.", "The empty d shell of Ca is projected on for the shares, and not for the counts.", "The d shell of Ca is wide enough to take in part of the neighbours' states, so its weight in the filled states can be too high.", "These states are calculated without spin–orbit coupling, which would split I 5p.", "The remaining notes are on the crystal's structure and ground state.", "The gap in r²SCAN+rVV10 is typically 20 to 30% too narrow, by our tests."], "caution": "Some of these results are doubtful; see the notes after them.", "values": {"filled_shells": {"O 2p": {"electrons_per_atom": 5.2, "centre_eV": -3.16, "lower_mark_eV": -5.9, "upper_mark_eV": -1.6}, "H 1s": {"electrons_per_atom": 0.3, "centre_eV": -5.84, "lower_mark_eV": -6.1, "upper_mark_eV": -5.1}, "I 5p": {"electrons_per_atom": 5.7, "centre_eV": -1.35, "lower_mark_eV": -2.5, "upper_mark_eV": -0.5}}, "shares_within_0.3_eV_of_the_valence_band_top_percent": {"I 5p": 94, "Ca 3d": 3, "O 2p": 2, "the rest": 1}, "shares_within_0.3_eV_of_the_conduction_band_bottom_percent": {"H 1s": 7, "Ca 3d": 4, "O 2p": 2, "I 5p": 2, "the rest": 85}, "shares_of_the_highest_filled_state_percent": {"I 5p": 98, "Ca 3d": 2}, "shares_of_the_lowest_empty_state_percent": {"H 1s": 7, "Ca 3d": 2, "O 2p": 1, "the rest": 90}}, "structure": {"cell": {"a": 11.903, "b": 4.137, "c": 7.06, "beta": 108.7}, "sites": [["Ca", "4i", 0.2083, 0, 0.2857], ["O", "4i", 0.3373, 0, 0.6109], ["H", "4i", 0.4211, 0, 0.6266], ["I", "4i", 0.0995, 0, 0.8066]], "relaxed_in": "r²SCAN+rVV10", "starting_structure": "a calculated one, made by putting other elements into a structure from the Materials Project or the Crystallography Open Database and relaxing it with the learned potential PET-OMat"}, "ground_state": {"method": "r²SCAN+rVV10", "program": "our DFT code", "energy_above_hull_meV_per_atom": 0, "magnetic_order": "none"}, "notes_on_the_results": {"notes": ["The rest of the states lies in shells that aren't named, such as most elements' outer s, or in no orbital, as between the atoms. At the conduction-band bottom it is so large that the named shells are a poor description. Most metals' empty p shells aren't projected on, so their neighbours' counts and shares take in part of that weight.", "The remaining notes are on the crystal's structure and ground state.", "The crystal's strongest bonds, judged by their lengths, formed layers before its relaxation, and now form a three-dimensional network."]}, "run_times": {"this_property": ["Our DFT code, r²SCAN+rVV10 single point with density of states, 2 runs (8 atoms, 196 k-points, 1,764-point k-mesh for the density of states): 13 to 33 s each on 16 vCPUs.", "Of these, the runs added for the analysis of the shells (methods run: r²SCAN+rVV10) used 3.5 vCPU-minutes.", "Of these, the runs added for the analysis of the band edges (methods run: r²SCAN+rVV10) used 8.8 vCPU-minutes.", "A calculation may also rest on runs that weren't added for it."]}}